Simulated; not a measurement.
{"what": "Modifying a surface, as before an etch: NH₂ replaced by F, on AlN(0001), with NH₂ on three in four of the top Al atoms and NH₃ on the rest", "coverage": "9 exchanges in the cell, which is 9.0 per nm², or 3/4 for each (1×1) cell of the unreconstructed face", "series": "The coverage changes, through 1, 3, 6 and 9 in the cell.", "method": "Plane-wave PAW DFT in our DFT code, with a smooth cutoff centred on 570 eV, a Γ-centred 2×2 mesh, a dipole correction, and Gaussian smearing of 0.02 eV, extrapolated to zero. Slabs and gases were relaxed in r²SCAN+rVV10. RPBE, rev-vdW-DF2 and HSE06 are single points on the r²SCAN+rVV10 structures and lattice, and of those only rev-vdW-DF2 has dispersion. The cell keeps the untreated lattice, so a modified layer can be strained. Energies have no zero-point, thermal or spin–orbit terms, and none is a barrier. Each slab's energy had a search for lower electronic states, spin-polarised ones included (a lighter one in HSE06). Each gas is the lowest of a few shapes, in each functional's own lowest spin, which needn't be the measured ground state.", "starting_surface": "Al₄₈H₃₆N₆₀, over 100.1 Å². The slab was cut from the bulk crystal, with 4 bilayers, and H on three in four of the back's N atoms, which fills its bands. The lowest 2 bilayers and those H are held. The best arrangements from annealing with the learned potential PET-MAD-S were at most 0.01 eV lower in DFT. The slab is undoped, so the field of the crystal's spontaneous polarisation isn't screened by carriers. Its lowest empty level lies at its back, which narrows its gap and can take an adsorbate's electron.", "search": "Basin hopping with short anneals, on the learned potentials PET-MAD-XS and PET-MAD-S (1.6), which have no spin, tried 16,451 structures, with the added atoms on the surface, in its bonds and beneath it. The lowest structures on like materials and with other added elements were also tried here, first on a learned potential. The surface's own atoms could move, but none was added or lost beyond the exchange, which fixes only the net composition. A structure didn't count if a molecule had come off (but for a hydride that hydrogen bonds hold), if two like added atoms had bonded, if one lay among the held atoms, or if it stood over 6 Å above the starting top. DFT calculated 12 of them and relaxed 4, with PET-MAD-S choosing the optimiser's steps. The lowest in this cell needn't be the real surface's form, nor one that it can reach.", "known_errors": "This surface's values haven't been checked against measurements. On elemental metals, r²SCAN+rVV10 overbound 14 measured adatoms by a mean 12% of their bonds (0.41 eV), and RPBE erred by 5%. Against nine measured enthalpies of reactions among main-group gases, the bare electronic energies were off by a mean 2% (0.16 eV) in r²SCAN+rVV10, 8% in RPBE, 5% in rev-vdW-DF2 and 2% in HSE06. Against four of tungsten's fluorides, which also lack spin–orbit coupling, r²SCAN+rVV10 overbound by a mean 7% (0.9 eV). Removal energies haven't been checked against measurements, and aren't etch rates. They can jump by several eV between coverages, with how well the hole heals. Of about 1,600 whose remaining atoms another calculation also reached, a fifth were over 10% lower with the rest in its lowest known form. RPBE's removal energies can be far below the others'. In one test each on Si, TiN and HfO₂, relaxing the slabs in RPBE at its own volume raised them by 1, 5 and 19% (up to 0.65 eV), which closed under a fifth of that difference. A second search, twice as hard and from another seed, ended over 0.05 eV a cell above or below the first in 3 of 78 plain overlayers, and in 33 of 76 rebuilt layers. Those 33 differed by a median 3% of the mean reaction energy (0.04 eV), and four by over 10%. On the same structures and one k-point, VASP differed from our DFT code by a mean 0.7% in both 173 reaction energies (0.01 eV) and 100 removal energies (0.03 eV).", "lowest_structure_in_r²SCAN+rVV10": "The added atoms lie on the surface, and break none of its back bonds.", "reaction_energies_eV (negative is downhill)": [{"reaction": "NH₂(surface) + HF(g) → F(surface) + NH₃(g)", "mean_from_the_starting_surface": {"r²SCAN+rVV10": -1.39, "RPBE": -1.58, "rev-vdW-DF2": -1.33, "HSE06": -1.43}, "methods_on_its_sign": "they agree", "mean_from_6_to_9_in_the_cell": {"r²SCAN+rVV10": -1.08, "RPBE": -1.25, "rev-vdW-DF2": -1.02, "HSE06": -1.12}}, {"reaction": "NH₂(surface) + 1/2 F₂(g) → F(surface) + 1/2 N₂(g) + H₂(g)", "mean_from_the_starting_surface": {"r²SCAN+rVV10": -3.2, "RPBE": -3.47, "rev-vdW-DF2": -3.2, "HSE06": -3.23}, "methods_on_its_sign": "they agree"}], "taking_off_an_atom": {"about": "The energy to take one atom of the surface into the gas, alone or with ligands from within 5 Å. PET-MAD-S ranked up to 12 unlike atoms that have enough within that reach, mostly with only their own and the nearest others, and DFT relaxed what the easiest of those left behind. That had no further search, so each value is an upper bound on its reaction's energy in this cell. A lone atom was taken from a modified site. Bonds and moves are net changes, since a like atom can drop into the hole. Only these products were tried.", "from_this_surface": [{"leaves_as": "AlF₃(g)", "its_unpaired_electrons_in_r²SCAN+rVV10": 0, "energy_eV": {"r²SCAN+rVV10": 7.89, "RPBE": 6.15, "rev-vdW-DF2": 7.27, "HSE06": 7.01}, "methods_on_the_sign": "they agree", "bonds_cut": {"Al–N": 3, "Al–F": 2}, "its_ligands": "It had 1 of its 3 ligands, and took 2 from other atoms.", "atoms_tried": 2, "largest_move_of_the_rest_Å": 1.25}]}, "the_modified_layer": {"about": "All in r²SCAN+rVV10, as means over each group. For the surface's own atoms, two numbers are the values before and after the modification. Bonds are judged by distance. A back bond joins two of the starting surface's atoms, other than H and terminal groups, and counts as broken once it's 25% longer or another atom has gone into it. ICOHP (more negative for a stronger covalent bond, and not a bond energy) and the bond order ICOBI come from our DFT code's own, still provisional projection, and compare only between bonds of the same elements. Bader's charges are left out where their basins are in doubt. Löwdin's depend on the projection, and show only trends.", "added_atoms": [{"atoms": "9 F, bonded to 1 Al", "height_over_those_Å": 1.68, "Bader_charge_e": -0.89, "Löwdin_charge_e": -0.54, "F–Al": {"length_Å": 1.679, "ICOHP_eV": -7.48, "ICOBI": 0.59}}], "lowest_and_highest_added_atom_over_the_starting_top_Å": [-0.77, -0.77], "mean_distance_to_the_nearest_like_added_atom_Å": {"F": 3.09}, "the_surface's_atoms": [{"atoms": "9 Al, bonded to 1 F of the added atoms", "rise_Å": -0.02, "Bader_charge_e": [2.5, 2.53], "change_of_Löwdin_charge_e": 0.12, "back_bonds_an_atom": {"before": 3.0, "kept": 3.0}, "kept_back_bonds": {"to": "N", "length_Å": [1.898, 1.893], "ICOHP_eV": [-5.56, -5.56], "ICOBI": [0.602, 0.594]}}], "broken_back_bonds_in_the_cell": 0}, "levels_eV": {"about": "The edges are the highest filled and lowest empty levels on the mesh, from the vacuum over the top face. The whole slab's are often states of its untreated back, so the upper half's take only levels with a third or more of their weight above about the starting slab's middle, and can jump by 1 eV or more as a level crosses that share. They are a thin slab's, which may be surface states, and aren't the bulk's ionisation energy or electron affinity.", "edges": {"r²SCAN+rVV10": {"before": {"whole_slab": [-5.17, -2.33], "upper_half": [-5.17, -0.79]}, "after": {"whole_slab": [-7.68, -4.11], "upper_half": [-7.69, "none near the gap"]}}, "HSE06": {"before": {"whole_slab": [-5.81, -2.39], "upper_half": [-5.81, -0.76]}, "after": {"whole_slab": [-8.34, -4.28], "upper_half": [-8.35, "none near the gap"]}}}, "rise_of_the_vacuum_level_over_the_held_atoms'_potential": {"r²SCAN+rVV10": 1.78, "RPBE": 1.73, "rev-vdW-DF2": 1.72, "HSE06": 1.89}}, "other_structures": {"others_that_r²SCAN+rVV10_relaxed_to_within_0.01_to_0.2_eV_a_cell": 1, "some_with_other_sites_or_bonds (which needn't be the next lowest)": [{"r²SCAN+rVV10_energy_above_this_one_eV_a_cell": 1.99, "added_atoms": "9 F bonded to 1 Al. Broken bonds of the surface's own: 1."}]}, "structure": {"about": "Relaxed in r²SCAN+rVV10, in Cartesian Å, and without its 81 deepest atoms.", "cell": [[10.752, 0.0, 0.0], [-5.376, 9.311, 0.0], [0.0, 0.0, 31.0]], "added": ["F -3.64 9.29 12.74", "F 1.74 6.19 12.74", "F 7.12 3.08 12.74", "F -3.54 6.17 12.74", "F 1.84 3.07 12.74", "F -0.89 1.61 12.74", "F 4.49 4.71 12.74", "F 1.84 9.28 12.74", "F -0.89 7.82 12.74"], "others": ["H -0.88 3.70 13.34", "H 5.30 8.25 13.34", "H 5.30 2.04 13.34", "H 4.48 0.60 13.33", "H -0.08 5.15 13.33", "H 4.49 6.80 13.33", "H 3.64 8.23 13.33", "H 3.65 2.03 13.33", "H -1.74 5.12 13.33", "N 4.48 1.55 12.97", "N 4.48 7.76 12.97", "N -0.90 4.66 12.97", "Al 7.16 3.11 11.06", "Al 1.78 0.00 11.06", "Al 1.79 3.10 11.06", "Al 1.78 6.21 11.06", "Al -0.89 1.56 11.06", "Al 4.48 4.66 11.06", "Al 1.79 9.30 11.06", "Al 7.17 6.20 11.06", "Al -0.89 7.76 11.06", "Al 4.48 7.76 11.02", "Al -0.90 4.66 11.02", "Al 4.48 1.55 11.02", "N 6.27 7.75 10.45", "N 0.89 4.65 10.45", "N 6.27 1.55 10.45", "N 8.96 3.11 10.45", "N 3.58 6.21 10.45", "N 3.58 0.01 10.45", "N 3.59 3.11 10.45", "N 8.97 0.00 10.45", "N -1.79 6.21 10.45", "N 0.90 1.55 10.44", "N 6.27 4.66 10.44", "N 0.90 7.76 10.44"]}, "run_times": ["r²SCAN+rVV10 relaxation of the starting surface in our DFT code, with other functionals' single points (144 atoms): 1,039 s on 16 vCPUs (Intel Xeon).", "r²SCAN+rVV10 relaxations of a gas in our DFT code, with other functionals' single points, 6 runs (2 to 4 atoms): 29 to 1,851 s each on 8 vCPUs (AMD EPYC).", "r²SCAN+rVV10 relaxations with the treatment undone, in our DFT code (144 atoms): 691 s on 16 vCPUs (Intel Xeon).", "HSE06 single points in our DFT code, from r²SCAN+rVV10's states, 2 runs (126 to 144 atoms): 499 to 1,094 s each on 32 vCPUs (Intel Xeon).", "basin hopping on the learned potentials PET-MAD-XS and PET-MAD-S (1.6), 2 runs (126 atoms): 4,951 to 6,519 s each on 16 vCPUs (AMD EPYC).", "r²SCAN+rVV10 relaxations of a coverage's candidates in our DFT code, with other functionals' single points, 2 runs (126 atoms): 370 to 1,471 s each on 16 vCPUs (Intel Xeon, Intel Xeon 6975P-C).", "relaxations with a learned potential, and not DFT, 2 runs (126 atoms): 1 to 2 s each on one shared H100.", "r²SCAN+rVV10 relaxations of the surfaces that products leave behind, in our DFT code, with other functionals' single points (122 atoms): 630 s on 16 vCPUs (Intel Xeon 6975P-C)."]}